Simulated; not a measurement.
{"formula": "C4H6O7Sr", "space_group": "P2_1", "property": "second-order optical susceptibility", "method": {"name": "r²SCAN perturbation theory to third order, for the electrons at low frequency with the ions held, on the structure from r²SCAN+rVV10", "program": "The DFT code, with our own scripts for the figures over directions", "known_error": "In our tests on 17 crystals with gaps over 1.5 eV in r²SCAN, a main entry was typically 15% from the one measured with infrared light and at worst 3 times it, in NaNO₂, and small entries were far rougher."}, "notes": ["The response has local fields but no excitons, and keeps r²SCAN's own gap, which is about 5.2 eV on its k-mesh, though a mesh can miss the band edges.", "d is half of χ⁽²⁾, in Voigt's notation with x along a, y along b and z normal to both. Symmetry, and Kleinman's at low frequency, gives the entries that aren't listed, and all change sign in the inverted crystal.", "A powder's d is Kurtz and Perry's root mean square over orientations, which ignores phase matching. The largest d is a size, without its sign.", "Miller's ratio is the powder's d over the cube of the mean linear susceptibility.", "The groups that contain hydrogen are held in one orientation here. In a real crystal such groups often turn or are disordered, which can average their share of the effect away.", "The remaining notes are on the crystal's structure and ground state.", "The gap in r²SCAN+rVV10 is typically 20 to 30% too narrow, by our tests."], "caution": "The crystal's structure or ground state is in some doubt; see the notes after the results.", "structure": {"cell": {"a": 6.537, "b": 7.041, "c": 7.748, "beta": 98.17}, "sites": [["Sr", "2a", 0.1062, -0.0011, 0.105], ["H", "2a", 0.0925, 0.1452, 0.4608], ["H", "2a", 0.2144, 0.7451, 0.5362], ["H", "2a", 0.3578, 0.1602, 0.8221], ["H", "2a", 0.3786, 0.2106, 0.4096], ["H", "2a", 0.438, 0.5292, 0.4045], ["H", "2a", 0.5049, 0.0348, 0.9515], ["C", "2a", 0.1465, 0.4929, 0.2514], ["C", "2a", 0.2066, 0.5937, 0.5674], ["C", "2a", 0.2865, 0.4753, 0.4263], ["C", "2a", 0.3512, 0.5556, 0.7373], ["O", "2a", 0.0011, 0.5399, 0.5819], ["O", "2a", 0.0781, 0.344, 0.1744], ["O", "2a", 0.1106, 0.6571, 0.1895], ["O", "2a", 0.2788, 0.4987, 0.8693], ["O", "2a", 0.3043, 0.2867, 0.49], ["O", "2a", 0.3698, 0.0371, 0.8778], ["O", "2a", 0.4583, 0.0803, 0.2676]], "relaxed_in": "r²SCAN+rVV10", "starting_structure": "a measured one from the Crystallography Open Database"}, "values": {"powder_d_pm_per_V": 0.31, "largest_d_with_pump_and_harmonic_polarised_alike_pm_per_V": 0.51, "light_polarised_for_that_d": "at θ = 77° from z and φ = 33° from x", "d_pm_per_V": {"d16": 0.44, "d22": -0.25, "d14": 0.16, "d23": -0.1}, "refractive_indices_for_light_polarised": {"along b": 1.558, "at θ = 68° from z and φ = 180° from x": 1.561, "at θ = 22° from z and φ = 0° from x": 1.593}, "miller_ratio_pm_per_V": 0.099}, "ground_state": {"method": "r²SCAN+rVV10", "program": "dft", "energy_above_hull_meV_per_atom": 120, "magnetic_order": "none"}, "notes_on_the_results": {"notes": ["The remaining notes are on the crystal's structure and ground state.", "Learned potentials relaxed some other structures of this formula and put them higher, and DFT didn't calculate them, so one may still be lower."]}, "run_times": {"this_property": ["r²SCAN DFPT Raman tensors and χ⁽²⁾ with their ground state (36 atoms, 18 k-points, 3×3×3 k-mesh for the density and further k-points of its own for the field's response): 79 s on 16 vCPUs (AMD EPYC)."]}}